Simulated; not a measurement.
{"formula": "AcMnIO6", "space_group": "P312", "property": "altermagnetism and spin splitting", "method": {"name": "r²SCAN", "program": "dft", "known_error": "Its classing of a given order agreed with a second analysis for all 137 antiferromagnets in our tests, so it is as sure as the calculated order and structure."}, "notes": ["These values belong to the calculated collinear order, which may well not be the real one, and another order would have others.", "The values leave out spin–orbit coupling.", "The remaining notes are on the crystal's structure and ground state.", "r²SCAN can choose the wrong magnetic order, or give one to a crystal that really has none."], "caution": "The crystal's structure or ground state is in some doubt; see the notes after the results.", "values": {"is_altermagnet": false, "largest_spin_moment_within_a_sphere_μB": 4.18}, "structure": {"cell": {"a": 5.399, "c": 5.245}, "sites": [["Mn", "1a", 0, 0, 0], ["Ac", "1d", "1/3", "2/3", 0.5], ["I", "1e", "2/3", "1/3", 0], ["O", "6l", 0.3712, 0.0561, 0.7945]], "relaxed_in": "r²SCAN", "starting_structure": "a calculated one from the Alexandria database"}, "ground_state": {"method": "r²SCAN", "program": "dft", "energy_above_hull_meV_per_atom": 153, "magnetic_order": "antiferromagnetic"}, "notes_on_the_results": {"notes": ["In the calculated order, spins are opposed in all of the Mn–Mn pairs at 5.25 Å and in 2/3 at 5.40 Å. The real crystal's pattern can be another.", "It isn't an altermagnet, since a translation takes one spin's atoms to the other's, which makes the two spins' bands the same at every k-point. None of the orders that were searched is one.", "The remaining notes are on the crystal's structure and ground state.", "Without a U, the gap in r²SCAN of a compound with moments on an open d shell can be several times too narrow."]}}